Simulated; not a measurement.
{"formula": "YPd3Ga2", "space_group": "P6/mmm", "property": "Bader charges", "method": {"name": "r²SCAN, with Bader's analysis of the density", "program": "our DFT code", "known_error": "In our tests on over 100 crystals, our DFT code's and VASP's mean charges of an element differed by 0.01 e in the median, and by about 0.3 e at most, in perchlorates, where our DFT code's match a calculation with all the electrons."}, "notes": ["A Bader charge is not an oxidation state: in a salt it's usually smaller, and in an alloy it also counts how the atoms share the space.", "Our own script averages the atoms' charges, and gives any maximum of the density on a bond between two like atoms of a non-metal or metalloid to those atoms.", "Electrons between the atoms, as in an electride, count as an atom's unless the density has a maximum there."], "values": {"mean_charges_e": {"Y": 1.81, "Pd": -0.78, "Ga": 0.27}, "mean_basin_volumes_Å3": {"Y": 16.6, "Pd": 20.0, "Ga": 14.1}}, "structure": {"cell": {"a": 5.533, "c": 3.957}, "sites": [["Y", "1a", 0, 0, 0], ["Pd", "3g", 0.5, 0, 0.5], ["Ga", "2c", "1/3", "2/3", 0]], "relaxed_in": "r²SCAN", "starting_structure": "a calculated one from the Alexandria database"}, "ground_state": {"method": "r²SCAN", "program": "our DFT code", "energy_above_hull_meV_per_atom": 49, "magnetic_order": "none"}, "notes_on_the_results": {"notes": ["The remaining notes are on the crystal's structure and ground state.", "The crystal lies 49 meV per atom above another structure of this formula, one from Alexandria in space group P6_3/mmc."]}, "run_times": {"this_property": ["Our DFT code, r²SCAN single point with Bader charges (6 atoms, 1,053 k-points): 12 s on 4 vCPUs (Intel Xeon)."]}}